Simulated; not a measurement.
{"formula": "Hf3CoBi", "space_group": "P2_1/m", "property": "Bader charges", "method": {"name": "r²SCAN, with Bader's analysis of the density", "program": "our DFT code", "known_error": "In our tests on over 100 crystals, our DFT code's and VASP's mean charges of an element differed by 0.01 e in the median, and by about 0.3 e at most, in perchlorates, where our DFT code's match a calculation with all the electrons."}, "notes": ["Sites are numbered by element in the order of the structure's list, and are given only where an element's atoms differ by 0.05 e or more.", "A Bader charge is not an oxidation state: in a salt it's usually smaller, and in an alloy it also counts how the atoms share the space.", "Our own script averages the atoms' charges, and gives any maximum of the density on a bond between two like atoms of a non-metal or metalloid to those atoms.", "Electrons between the atoms, as in an electride, count as an atom's unless the density has a maximum there.", "The values leave out spin–orbit coupling.", "The remaining notes are on the crystal's structure and ground state.", "r²SCAN puts the magnetic metals Cr, Fe and Co too low in energy beside many of their compounds, so one that has been made can seem unstable, most of all where that element is among its competing phases."], "structure": {"cell": {"a": 7.636, "b": 3.925, "c": 7.652, "beta": 115.15}, "sites": [["Hf", "2e", 0.023, 0.25, 0.2131], ["Hf", "2e", 0.3261, 0.25, 0.9163], ["Hf", "2e", 0.6978, 0.25, 0.4084], ["Co", "2e", 0.0745, 0.25, 0.5872], ["Bi", "2e", 0.6669, 0.25, 0.7885]], "relaxed_in": "r²SCAN", "starting_structure": "a calculated one from the Alexandria database"}, "values": {"mean_charges_e": {"Hf": 1.05, "Co": -1.63, "Bi": -1.53}, "charges_of_unlike_sites_e": {"Hf1": 1.23, "Hf2": 0.7, "Hf3": 1.23}, "mean_basin_volumes_Å3": {"Hf": 17.6, "Co": 17.7, "Bi": 33.1}}, "ground_state": {"method": "r²SCAN", "program": "our DFT code", "energy_above_hull_meV_per_atom": 86, "magnetic_order": "none"}, "run_times": {"this_property": ["Our DFT code, r²SCAN single point with Bader charges (10 atoms, 432 k-points): 40 s on 16 vCPUs (Intel Xeon)."]}}